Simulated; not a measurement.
{"formula": "Sc2HfCo", "space_group": "Cmcm", "property": "magnetic moments under pressure", "method": {"name": "r²SCAN, from cells of slightly less and more volume with the shape and atoms relaxed, at 0 K", "program": "dft", "known_error": "In our tests of r²SCAN on three strongly magnetic metals, the net moment's fall with pressure was within 12% of the measured one in two of them, but three times too small in YFe₂, and in 29 crystals whose d ln m/d ln V was 1 or more, another meta-GGA found no magnetic order in half, and typically differed by a factor of two in the rest."}, "notes": ["The values leave out spin–orbit coupling.", "The remaining notes are on the crystal's structure and ground state.", "r²SCAN puts the magnetic metals Cr, Fe and Co too low in energy beside many of their compounds, so one that has been made can seem unstable, most of all where that element is among its competing phases."], "caution": "Some of these results are doubtful; see the notes after them.", "structure": {"cell": {"a": 3.265, "b": 10.971, "c": 8.86}, "sites": [["Sc", "8f", 0, 0.1367, 0.0693], ["Hf", "4c", 0, 0.4269, 0.25], ["Co", "4c", 0, 0.7544, 0.25]], "relaxed_in": "r²SCAN", "starting_structure": "a calculated one from the Alexandria database"}, "values": {"log_moment_slope_with_log_volume": 6.62, "hydrostatic_bulk_modulus_GPa": 80.4}, "ground_state": {"method": "r²SCAN", "program": "dft", "energy_above_hull_meV_per_atom": 90, "magnetic_order": "antiferromagnetic", "kind_of_order_is_decided_in_this_method": false}, "notes_on_the_results": {"notes": ["With 2% less and more volume (steps of 0.02 in ln V), and the shape and atoms relaxed, in the same magnetic order, the pressure changes by +1.66 and −1.55 GPa, which is a bulk modulus of 80.4 GPa. Each 1% of volume changes a by 0.30%, b by 0.32% and c by 0.38%.", "The integral of the spin density's size, which is 0.26 μB per atom, changes by −14.17% when squeezed and by +12.29% when stretched, so d ln m/d ln V is 6.62.", "Its elastic constants didn't settle whether the structure is mechanically stable, and these results are for it with its symmetry kept.", "The remaining notes are on the crystal's structure and ground state.", "The magnetic order is undecided, since the lowest states are too close to rank with confidence. DFT often gives a metal weak moments that the real one lacks, so this one's may not be real."]}, "run_times": {"this_property": ["r²SCAN relaxation in a fixed cell, 6 runs (16 atoms, 264 k-points, spin-polarised): from 58 s (3 steps) to 4.6 min (4 steps) on 16 vCPUs, summing to 17 min."]}}